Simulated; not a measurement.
{"film": "amorphous In–Ga oxide (In:Ga = 1:2)", "defect": "one added H", "method": "Plane-wave PAW DFT in VASP 6.6.1, with the potentials In_d, Ga_d_GW, Zn, O and H, at 450 eV, in a periodic amorphous cell of about 72 metal atoms, made self-consistent at the one k-point (¼, ¼, ¼). Each run begins with a rough one in PBEsol, which in a charged cell gives a BRMIX warning, as it starts from neutral atoms. Every run is a single point at a structure that r²SCAN relaxed in our DFT code, in a cell that a learned potential had quenched. A defect's structure is a minimum from a search about one site. It needn't be the lowest there, nor its charge the stable one. The cell has one defect for about 100 O, and a uniform background cancels any charge. Its O are matched to the perfect film's by the least movement, which also names any vacant site, and a distance from the defect is from the nearest of that site and its H. r²SCAN and LAK are meta-GGAs, and HSE06 is a screened hybrid. A shift is a core electron's binding energy, as XPS sees it, less its element's mean in the perfect cell. An initial-state shift has no hole, and is that of the depth of r²SCAN's 1s level, for the metals too. A shift with the hole comes from the cost in total energy of taking an electron from one atom's O 1s, In 3d, Ga 2p or Zn 2p shell and out of the cell, while the valence electrons relax, without spin, and the atoms and the other core electrons are held. That cost less the 1s level's depth is set against its mean over eight O, or two atoms of that metal, drawn at random from the perfect cell, and the difference is added to the initial-state shift. A defect's cell is aligned with the perfect one on the levels of the half of the atoms that lie furthest from the defect. The atoms described are any hydroxyl's O, the nearest metal to any H on metal and, where electrons are trapped, the nearby metal or pair of metals whose spheres gain most s electrons in r²SCAN. Beside an H, those must also match the metals that hold the electrons in our DFT code. If that leaves no O or no metal, the most changed one is added, which is that within 4 Å whose 1s level the defect moves most, up or down. In, Ga and Zn count as bonded to O within 2.65, 2.35 and 2.5 Å, and to H within 2.45, 2.2 and 2.25, and H to O within 1.3.", "film's_making": "The film is modelled by 8 cubic, periodic and stoichiometric cells of 180 atoms, with no surface and no hydrogen of their own. A learned potential cooled each from a melt, at 10 K/ps from 1,900 to 700 K, at no pressure. r²SCAN relaxed the cells to zero pressure, though a cube keeps a shear stress of about 1 GPa, and aged them: it put a vacancy (neutral, and +2) or a proton at each O, or a hydride beside each metal atom, relaxed, undid that and relaxed again, and kept any form that was over 0.04 eV lower with no O–O or metal–metal bond. A wider search can still find lower ones. A sputtered or ALD film isn't made so, and its structure may differ.", "known_errors": "An initial-state shift can have the wrong sign beside a defect: in our first 450 or so defects, r²SCAN's hole added 0.4 to 1.0 eV at a hydroxyl, and took 0.3 to 1.0 eV from a metal with trapped electrons, 0.2 ± 0.1 from a hydride's metal and 0.1 ± 0.2 from an O beside a vacancy. Beside a charged defect that was alone, with no free carriers, the shifts would be roughly 0.2 eV higher for each positive charge and lower for each negative one, which can be 100% of them, and that isn't added. The few drawn atoms leave the zero of the shifts with a hole unsure by about 0.04 eV, or 8% of a shift of 0.5 eV. In five defects' cells, a cutoff of 600 eV or four k-points moved r²SCAN's shifts by at most 0.01 eV, or 2% of their mean size. Between gases, such shifts were within about 5% of those of PySCF with all electrons, though each metal had only two or three gases. No larger cell was tried, and no second code has repeated a film.", "lab_check": "Against hydroxyls' measured O 1s shifts in eight crystalline hydroxides and oxyhydroxides, r²SCAN's were 14% (0.16 eV) off on average, mostly too small, which passes our bar of 25%. LAK's and HSE06's were 12% off. In amorphous InGaZnO₄, ZnGa₂O₄ and ZnAl₂O₄, seven separations of O 1s from a metal's line, less the same in that metal's own oxide, were 92% (0.23 eV) off in r²SCAN, which misses that bar, though the sources themselves scatter by 0.1 to 0.3 eV. The shifts of metal–metal bonds in GaSe and InSe had the right sign and were 33% too small, but are too few for a test. No shift at a vacancy or a hydride was checked.", "series": "XPS shifts: added H atoms in amorphous In–Ga oxide (In:Ga = 1:2)", "cell": {"name": "cell 3, site 99", "atoms_with_no_defect": "In24 Ga48 O108", "side_Å": 12.97, "film's_density_g/cm³": 5.82}, "charge": "−1", "hydrogen_is": "a hydroxyl", "atoms_within_4_Å_of_the_defect_or_described_below,_by_their_numbers_in_this_cell,_xyz_in_Å": "H 180: 0.00 0.00 0.00; O 92: -0.82 -0.39 -0.35; Ga 45: -1.92 -0.29 1.33; O 176: 0.60 0.83 2.19; O 75: 1.94 1.46 0.05; O 133: 1.25 -1.49 -1.67; O 99: -0.40 1.54 -2.06; Ga 62: 0.64 0.03 -2.53; O 174: -2.03 1.52 0.67; In 19: -0.50 -2.56 -0.52; O 151: -0.85 -1.96 1.64; Ga 59: -2.15 1.47 -1.22; In 3: 0.42 2.65 1.12; O 142: 2.18 -1.41 1.40; Ga 32: 2.42 0.48 1.63; Ga 55: 0.89 -2.28 2.36; O 110: -1.98 -2.05 -1.98; O 74: -3.54 -1.11 0.56; O 139: 2.28 0.83 -2.92; Ga 61: 2.91 1.92 -1.54; O 134: -2.14 -0.12 3.23; Ga 30: 0.15 3.33 -1.98; O 169: -0.33 3.91 -0.36; O 140: -3.48 0.29 -1.94; In 12: 0.75 -4.94 -0.43", "about_this_form": ["Its H is bonded as at charge +1, and metals nearby trap the two further electrons. Except in Ga-rich films with no In, such forms nearly always lie over their site's form at +1 in HSE06, even with the Fermi level at the conduction edge.", "The film doesn't go back once this defect is undone, so its changes include a lasting rearrangement."], "atoms": [{"line": "O 1s of atom 92", "is": "a hydroxyl's O", "neighbours_(and_how_many_O_each_metal_has)": "Ga at 2.01 Å (5 O), In at 2.20 Å (6 O); H at 0.973 Å", "from_the_defect_Å": 0.97, "in_the_perfect_film": "Ga at 1.85 Å (4 O), In at 2.09 Å (6 O), Ga at 2.13 Å (5 O), In at 2.62 Å (6 O)", "moved_from_there_Å": 2.1, "initial-state_shift_in_r²SCAN_eV": 0.45, "of_which_the_change_from_the_perfect_film_eV": 0.87, "shift_with_the_hole_eV": {"r²SCAN": 1.05, "LAK": 1.16, "HSE06": 1.05}}, {"line": "In 3d of atom 12", "is": "a metal with a share of the trapped electrons", "neighbours": "O at 2.09, 2.22, 2.28 and 2.32 Å; nearest metal In at 2.69 Å", "from_the_defect_Å": 5.01, "in_the_perfect_film": "O at 2.01, 2.05, 2.10, 2.20, 2.23 and 2.59 Å; nearest metal In at 3.07 Å", "moved_from_there_Å": 0.25, "s_electrons_gained_in_r²SCAN": 0.15, "initial-state_shift_in_r²SCAN_eV": 0.24, "of_which_the_change_from_the_perfect_film_eV": 0.23, "shift_with_the_hole_eV": {"r²SCAN": -0.31, "LAK": -0.33, "HSE06": -0.35}}, {"line": "In 3d of atom 19", "is": "a metal with a share of the trapped electrons", "neighbours": "O at 2.14, 2.20, 2.28, 2.34, 2.53 and 2.62 Å; nearest metal In at 2.69 Å", "from_the_defect_Å": 2.66, "in_the_perfect_film": "O at 2.06, 2.06, 2.09, 2.30, 2.31 and 2.36 Å; nearest metal In at 3.07 Å", "moved_from_there_Å": 0.17, "s_electrons_gained_in_r²SCAN": 0.09, "initial-state_shift_in_r²SCAN_eV": 0.29, "of_which_the_change_from_the_perfect_film_eV": 0.38, "shift_with_the_hole_eV": {"r²SCAN": -0.21, "LAK": -0.23, "HSE06": -0.27}}], "other_atoms_within_4_Å": {"columns": "the atom (and its neighbours), its distance from the defect in Å, its initial-state shift in r²SCAN, and the change in that from the perfect film, in eV", "rows": ["Ga 45 (5 O, was 4 O) 2.35 0.35 0.31", "O 176 (In2Ga) 2.42 -0.33 0.38", "O 75 (InGa2) 2.43 -0.13 0.26", "O 133 (InGa2) 2.56 -0.18 -0.23", "O 99 (Ga3) 2.60 0.45 -0.14", "Ga 62 (4 O) 2.61 0.12 0.06", "O 174 (Ga3, was InGa2) 2.62 0.06 -0.14", "O 151 (In2Ga2, was In2Ga) 2.70 -0.12 0.50", "Ga 59 (4 O) 2.87 0.20 0.01", "In 3 (5 O, was 6 O) 2.90 0.06 0.28", "O 142 (Ga3) 2.95 0.07 0.53", "Ga 32 (5 O) 2.96 0.16 0.39", "Ga 55 (4 O, was 5 O) 3.40 0.04 0.47", "O 110 (InGa2) 3.47 -0.16 -0.57", "O 74 (Ga3) 3.75 0.61 0.06", "O 139 (Ga3) 3.80 0.16 -0.02", "Ga 61 (5 O) 3.81 -0.14 0.13", "O 134 (In3Ga) 3.88 0.29 -0.02", "Ga 30 (4 O) 3.88 -0.14 -0.13", "O 169 (In2Ga) 3.94 -0.67 -0.08", "O 140 (InGa2) 3.99 0.37 0.07"]}, "initial-state_shifts_in_r²SCAN_of_the_cell's_107_O_other_than_a_hydroxyl's": {"mean_change_from_the_perfect_film_of_the_13_within_4_Å_eV": 0.05, "greatest_eV": {"here": 0.93, "at_the_same_sites_in_the_perfect_film": 1.06}, "number_over_+0.8_eV": {"here": 1, "at_the_same_sites_in_the_perfect_film": 1}}, "rough_addition_to_the_shifts_beside_the_defect_if_it_were_alone,_with_no_background_or_free_carriers,_as_a_point_charge_in_the_film's_calculated_static_permittivity_eV": -0.2, "mean_seconds_for_one_hole_on_16_vCPUs,_with_the_last_two_starting_from_r²SCAN's_orbitals": {"the start in PBEsol": 270, "r²SCAN": 429, "LAK": 580, "HSE06": 2997}, "run_times": ["r²SCAN ground state, with core levels and field gradients, in VASP, 2 runs (180 to 181 atoms): 654 to 1,068 s each on 16 vCPUs (Intel Xeon).", "single points with a core hole in r²SCAN, then LAK, then HSE06, in VASP, 3 runs (181 atoms): 3,595 to 4,912 s each on 16 vCPUs (AMD EPYC, Intel Xeon).", "LAK ground state, with core levels and field gradients, in VASP (181 atoms): 958 s on 16 vCPUs (AMD EPYC).", "HSE06 ground state, with core levels and field gradients, in VASP (181 atoms): 3,498 s on 16 vCPUs (Intel Xeon)."]}